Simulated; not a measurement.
{"formula": "V2W2Al", "space_group": "C2/m", "property": "Bader charges", "method": {"name": "r²SCAN, with Bader's analysis of the density", "program": "our DFT code", "known_error": "In our tests on over 100 crystals, our DFT code's and VASP's mean charges of an element differed by 0.01 e in the median, and by about 0.3 e at most, in perchlorates, where our DFT code's match a calculation with all the electrons."}, "notes": ["A Bader charge is not an oxidation state: in a salt it's usually smaller, and in an alloy it also counts how the atoms share the space.", "Our own script averages the atoms' charges, and gives any maximum of the density on a bond between two like atoms of a non-metal or metalloid to those atoms.", "Electrons between the atoms, as in an electride, count as an atom's unless the density has a maximum there.", "The values leave out spin–orbit coupling."], "caution": "The crystal's structure or ground state is in some doubt; see the notes after the results.", "structure": {"cell": {"a": 12.879, "b": 4.343, "c": 2.66, "beta": 98.3}, "sites": [["V", "4i", 0.3994, 0, 0.5794], ["W", "4i", 0.1989, 0, 0.798], ["Al", "2a", 0, 0, 0]], "relaxed_in": "r²SCAN", "starting_structure": "a calculated one from the Alexandria database"}, "values": {"mean_charges_e": {"V": 0.52, "W": -0.72, "Al": 0.41}, "mean_basin_volumes_Å3": {"V": 12.0, "W": 18.7, "Al": 12.2}}, "ground_state": {"method": "r²SCAN", "program": "our DFT code", "energy_above_hull_meV_per_atom": 90, "magnetic_order": "antiferromagnetic", "kind_of_order_is_decided_in_this_method": false}, "notes_on_the_results": {"notes": ["The remaining notes are on the crystal's structure and ground state.", "The magnetic order is undecided, since the lowest states are too close to rank with confidence. Only some starts reach its moments, and DFT often gives such a metal moments that the real one lacks, so this one's may not be real."]}, "run_times": {"this_property": ["Our DFT code, r²SCAN single point with Bader charges (10 atoms, 750 k-points, spin-polarised): 55 s on 16 vCPUs (AMD EPYC)."]}}